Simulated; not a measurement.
{"title": "Solution and diffusion of F in amorphous Ta₂N", "host": "amorphous Ta₂N", "guest": "F", "method": "Plane-wave PAW DFT in VASP 6.6.1, as means over periodic cells of 100 to 120 atoms that learned potentials quenched. The learned potential PET-MAD-S 1.6 mapped the guest's sites and hops. r²SCAN chose among them, and relaxed the lowest site and the highest saddle. PBEsol and RPBE are single points on those structures, scaled to their own volumes of the host, and may themselves prefer others. The searches, relaxations and vibrations used 400 eV, the k-point (¼, ¼, ¼), Gaussian smearing of 0.15 eV and, for most elements, cheaper PAW files. The final single points used 500 eV, a shifted 2×2×2 mesh and smearing of 0.1 eV, extrapolated to none, with the files N_GW_new, F_GW_new, Ta_pv. Atoms were moved without spin. r²SCAN's final run was repeated from starting moments for the glass alone, and for another structure if that or a rough test of its own gained over 0.01 eV. The lower counts, and the other methods have no spin. r²SCAN favours moments, so a few μB in a cell needn't mean that the real glass is magnetic. The potential's own forces on the glass alone were subtracted from it, and we added weak springs against the glass's rearrangements, which it puts too low. Sites and tops were ranked by DFT's single points, less the potential's estimate of their further relaxation, and it also chose the steps of DFT's relaxations. The highest saddle was converged on DFT's forces, has a negative curvature along its mode, and was relaxed to both sides. The energies of the other sites and tops are r²SCAN's single points at structures that the potential relaxed, and so are too high, and can lie over the converged saddle. The chain's neighbours and jumps are all the potential's, and its sample of places is spread evenly over the potential's ranking.", "lab_check": "This sort of case hasn't been checked against measurements. For H in metallic glasses, the same calculation mostly gave barriers that were too high, by 30 to 80%, and too low a D.", "known_errors": "Six cells with H, O or F were repeated in r²SCAN in four ways: on a 3×3×3 mesh, at 600 eV with more exact PAW files, relaxed on the final settings, and in a second program (our DFT code). The activation energy of diffusion moved by at most 0.08 eV or 6%, and the solution energy by at most 0.03 eV or 14% for H, and 0.11 eV or 3% for O and F. The search can err by more. A harder map, from another seed, changed neither energy in three cells with H. In six with O or F it left the solution energy alone, and changed the activation energy by −7 to +3%, or once by −13% through a fall of the glass's own. In three with Cl it moved the solution energy by −0.9 to +0.2 eV (up to 70%), and the activation energy by −8 to +39%. Relaxing four more sites in DFT gave a lower total energy in 2 of 12 cells with O or F, by 8 and 24% of the activation energy, perhaps through falls of the glass's own. No other guest had these tests. They came before a further search, with the guest in each host atom's place, which a cell names if it had it. Between the cells of one glass, the activation energy of diffusion has a standard deviation of about 15%. The solution energy's is 0.06 eV for H in alloys and 0.2 eV in nitrides and carbides (of a typical 0.4 eV), 0.2 to 0.3 eV for N, O and F (about 10%), 0.3 to 0.4 eV for B, C and Cl (35 to 50%), and 0.2, 0.45 and 0.7 eV for He, S and Ar (about 20%). Br's is 0.7 eV, as large as its typical value. A smaller difference between two hosts may be chance.", "the_host": {"cells": "3 periodic cells with no surface, chosen from four or five for a low energy and no strong Bragg peak, though so small a cell can be partly ordered or demixed. Learned potentials quenched them from the melt (NEP89, under 1 GPa, at about 600 K/ps; PET-MAD-S 1.6 at about 3000 K/ps), with springs to keep hot anions from pairing. The learned PET-MAD-S 1.6 annealed each briefly and kept whichever of 460 or more local disturbances, swaps of unlike atoms among them, lowered it, and r²SCAN relaxed it to about zero stress, in our DFT code, which also gave its density and modulus. Such a glass can still settle further, and a deposited film can be more porous, less pure or crystalline.", "atoms_in_a_cell": {"N": 36, "Ta": 72}, "density_g_cm3": 14.87, "rough_bulk_modulus_GPa": 240.0}, "definitions": "The guest is one added, neutral atom in a cell of fixed size. No atom is taken out, so a slow reaction with the film could end lower. Its solution energy is that of the lowest site found, over the glass and one atom's share of F₂ gas, in the same method. The activation energy of permeation is that of the highest saddle on the lowest chain of hops found that repeats without end, in whichever direction is easiest, from the same zero, and can be negative. That of diffusion is the difference of the two. Both are for a dilute guest that has found the lowest site, with no pores, surfaces or other guests, and none of the three includes vibrations. A chain restores the glass once in each period, so any easier way that leaves it changed, as by trading places with its atoms, is missed. Sites at which the potential shows that the glass has had a fall of its own aren't used. Where DFT still finds that the glass's moves at the site or the saddle lower it without the guest, that energy counts from the lower glass. The guest's own damage can hide such a fall, and none is taken out of the total energies of the chain and the other places. Vibrations are the guest's own, harmonic, with the host held, and at the saddle the two highest count. All three can be real there, since the unstable mode also moves the host. A zero-point term is to be added to its energy. D can be off by several orders of magnitude, and by most when cold. It's the chain's mean squared jump times the quantum harmonic rate from the lowest site over the highest saddle, with no tunnelling, no other sites filled and no other saddles. Its mean over the cells is geometric. A partial volume comes from the rise in pressure and the host's rough bulk modulus, and so does the estimated change at a relaxed volume, which isn't included in any value. Neighbours are at most 15% farther than the nearest atom, or 28% once each distance is divided by the sum of the two covalent radii. atoms_near gives the x, y and z from the guest, in Å, of the atoms within 3.4 Å. Charges are Bader's.", "means_over_the_cells": {"solution_energy_eV": {"r²SCAN": -3.99, "PBEsol": -3.62, "RPBE": -3.35}, "activation_energy_of_permeation_eV": {"r²SCAN": -1.14, "PBEsol": -0.75, "RPBE": -0.54}, "activation_energy_of_diffusion_eV": {"r²SCAN": 2.85, "PBEsol": 2.88, "RPBE": 2.81}, "zero-point_terms_eV": {"r²SCAN": {"solution_energy": 0.02, "activation_energy_of_permeation": 0.02, "activation_energy_of_diffusion": 0.0}}, "log10_of_D_in_m²_per_s": {"25 °C": {"r²SCAN": -55.2, "PBEsol": -55.6, "RPBE": -54.4, "spread": 1.2}, "100 °C": {"r²SCAN": -45.5, "PBEsol": -45.8, "RPBE": -44.9, "spread": 0.9}, "400 °C": {"r²SCAN": -28.3, "PBEsol": -28.5, "RPBE": -27.9, "spread": 0.5}}, "log10_of_the_ideal_gas's_pressure_in_bar_that_half_fills_the_lowest_site": {"25 °C": {"r²SCAN": -126.0, "PBEsol": -113.5, "RPBE": -104.2, "spread": 21.8}, "100 °C": {"r²SCAN": -98.9, "PBEsol": -89.0, "RPBE": -81.5, "spread": 17.4}, "400 °C": {"r²SCAN": -51.2, "PBEsol": -45.6, "RPBE": -41.5, "spread": 9.6}}}, "methods_agree_on_the_sign_of": {"solution_energy": true, "activation_energy_of_permeation": true}, "methods'_spread_as_a_%_of_the_activation_energy_of_diffusion": 2, "by_cell": {"cell 1": {"search": "On the potential, 220 starts, 100 shakes of the lower sites and 496 rough paths gave sites at 111 places over 1 Å apart, and 58 saddles. No saddles were found to join 14 of the paths that were refined, which count by their highest points. Of its 169 minima, 3 weren't used, as the glass there had made a move that, on the potential, also lowers it without the guest. In its further search for the lowest site, 1014 starts had the guest in a host atom's place, and that atom in a hole beside it.", "solution_energy_eV": {"r²SCAN": -4.34, "PBEsol": -4.18, "RPBE": -3.7}, "activation_energy_of_permeation_eV": {"r²SCAN": -1.13, "PBEsol": -0.81, "RPBE": -0.55}, "activation_energy_of_diffusion_eV": {"r²SCAN": 3.21, "PBEsol": 3.38, "RPBE": 3.15}, "r²SCAN": {"lowest_site": {"neighbours_Å": "Ta 2.14, Ta 2.16, Ta 2.21", "charge_e": -0.81, "cell's_moment_μB": {"with_the_guest": 0.0, "glass_alone": 0.0}, "wavenumbers_per_cm": "248, 341, 410", "partial_volume_Å³": 5.2, "estimated_change_at_a_relaxed_volume_eV": -0.04, "host's_largest_move_Å": "N 1.65", "without_the_guest": "the glass relaxes to another state, at +0.20 eV on the searches' settings", "atoms_near": "Ta 1.74 -1.17 -0.44; Ta 0.42 1.85 -1.03; Ta -0.54 -1.34 1.67; N 1.38 2.10 0.79; N -1.77 1.65 -1.21; N 0.77 0.11 2.64; N -0.43 -1.72 -2.13; Ta -1.61 0.04 -2.51; Ta -1.77 -2.60 -0.86; N -2.96 -0.84 -1.14; N -2.41 -0.16 2.29; Ta -1.00 1.14 3.02"}, "highest_saddle": {"neighbours_Å": "Ta 2.03, Ta 2.08, Ta 2.27, N 2.31", "charge_e": -0.84, "cell's_moment_μB": {"with_the_guest": 0.0, "glass_alone": 0.0}, "wavenumbers_per_cm": "145i, 308, 620", "partial_volume_Å³": 10.1, "estimated_change_at_a_relaxed_volume_eV": -0.1, "host's_largest_move_Å": "Ta 0.42", "without_the_guest": "the glass relaxes back", "atoms_near": "Ta 1.12 0.16 -1.68; Ta 0.24 -0.74 1.93; Ta -1.06 2.00 0.23; N -1.74 0.48 1.44; N -0.18 1.86 -1.66; N -1.12 -2.21 1.09; Ta -2.69 -1.11 0.15; Ta 0.47 -2.92 -0.32; N 0.40 2.51 1.73; N 1.80 -1.91 -1.65; Ta 2.58 1.57 1.11; Ta -1.51 0.60 -2.82; Ta 3.05 -1.23 -0.01"}, "total_energies_over_the_lowest_site's_on_the_searches'_settings_eV": {"an_even_sample_of_the_places": [["3 Ta", 1.37], ["1 N, 4 Ta", 1.75], ["5 Ta", 2.32], ["1 N, 4 Ta", 2.48], ["1 N, 5 Ta", 2.87], ["4 Ta", 3.11], ["5 Ta", 3.42], ["4 Ta", 3.32], ["2 N, 4 Ta", 3.86], ["2 N, 4 Ta", 4.19]], "one_period_of_the_chain": [{"from": "4 Ta", "site_eV": 1.42, "jump_Å": 3.0, "through": "1 N, 3 Ta", "converged_saddle_eV": 3.07}, {"from": "1 N, 4 Ta", "site_eV": 2.12, "jump_Å": 3.7, "through": "3 Ta", "rough_path's_top_eV": 2.68}, {"from": "1 N, 4 Ta", "site_eV": 2.49, "jump_Å": 1.6, "through": "4 Ta", "top_eV": 2.51}, {"from": "5 Ta", "site_eV": 1.7, "jump_Å": 3.8, "through": "3 Ta", "rough_path's_top_eV": 2.13}, {"from": "3 Ta", "site_eV": 0.45, "jump_Å": 0.3, "through": "3 Ta", "top_eV": 1.41}, {"from": "3 Ta", "site_eV": 0.7, "jump_Å": 2.7, "through": "1 N, 3 Ta", "top_eV": 2.27}, {"from": "2 N, 4 Ta", "site_eV": 1.64, "jump_Å": 3.3, "through": "2 Ta", "rough_path's_top_eV": 2.86}, {"from": "1 N, 3 Ta", "site_eV": 1.69, "jump_Å": 1.6, "through": "2 Ta", "top_eV": 2.94}, {"from": "4 Ta", "site_eV": 2.52, "jump_Å": 1.1, "through": "4 Ta", "top_eV": 3.17}, {"from": "4 Ta", "site_eV": 2.87, "jump_Å": 0.1, "through": "4 Ta", "top_eV": 2.96}, {"from": "4 Ta", "site_eV": 2.85, "jump_Å": 0.1, "through": "4 Ta", "top_eV": 2.78}, {"from": "4 Ta", "site_eV": 1.76, "jump_Å": 0.1, "through": "4 Ta", "top_eV": 2.59}, {"from": "4 Ta", "site_eV": 2.23, "jump_Å": 2.0, "through": "2 Ta", "top_eV": 3.01}, {"from": "3 Ta", "site_eV": 2.5, "jump_Å": 0.1, "through": "3 Ta", "top_eV": 2.64}, {"from": "3 Ta", "site_eV": 1.32, "jump_Å": 1.7, "through": "2 N, 4 Ta", "top_eV": 2.65}, {"from": "1 N, 3 Ta", "site_eV": 2.09, "jump_Å": 1.3, "saddle": "none on the potential"}, {"from": "3 Ta", "site_eV": 1.37, "jump_Å": 1.4, "through": "3 Ta", "top_eV": 2.06}, {"from": "3 Ta", "site_eV": 1.76, "jump_Å": 2.2, "through": "5 Ta", "top_eV": 2.62}, {"from": "1 N, 4 Ta", "site_eV": 1.82, "jump_Å": 1.4, "through": "5 Ta", "top_eV": 1.83}, {"from": "3 Ta", "site_eV": 0.91, "jump_Å": 1.7, "through": "4 Ta", "top_eV": 1.91}]}}}, "cell 2": {"search": "On the potential, 220 starts, 100 shakes of the lower sites and 276 rough paths gave sites at 114 places over 1 Å apart, and 43 saddles. No saddles were found to join 3 of the paths that were refined, which count by their highest points. In its further search for the lowest site, 1032 starts had the guest in a host atom's place, and that atom in a hole beside it.", "solution_energy_eV": {"r²SCAN": -3.99, "PBEsol": -3.41, "RPBE": -3.26}, "activation_energy_of_permeation_eV": {"r²SCAN": -1.2, "PBEsol": -0.68, "RPBE": -0.55}, "activation_energy_of_diffusion_eV": {"r²SCAN": 2.79, "PBEsol": 2.73, "RPBE": 2.71}, "r²SCAN": {"lowest_site": {"neighbours_Å": "Ta 2.21, Ta 2.32, Ta 2.71, Ta 2.78", "charge_e": -0.81, "cell's_moment_μB": {"with_the_guest": 0.0, "glass_alone": 0.0}, "wavenumbers_per_cm": "173, 270, 273", "partial_volume_Å³": 11.7, "estimated_change_at_a_relaxed_volume_eV": -0.12, "host's_largest_move_Å": "N 2.02", "without_the_guest": "the glass relaxes to another state, at +0.05 eV on the searches' settings", "atoms_near": "Ta 0.88 0.22 2.02; Ta -1.18 -1.73 1.00; N -1.21 0.10 2.26; N -0.41 -2.44 -0.92; Ta -0.38 0.61 -2.62; N -0.42 2.29 -1.42; Ta 2.76 -0.08 -0.30; N 2.15 1.62 0.71; N -2.72 -0.83 -0.06; N 2.09 -1.51 -1.63; Ta 1.68 2.21 -1.36; N -2.70 1.78 -0.50; Ta -1.27 3.00 0.41; Ta -2.93 0.81 1.32; Ta 1.47 -3.00 -0.24"}, "highest_saddle": {"neighbours_Å": "Ta 2.08, Ta 2.10, Ta 2.12, N 2.38, Ta 2.54", "charge_e": -0.82, "cell's_moment_μB": {"with_the_guest": 0.0, "glass_alone": 0.0}, "wavenumbers_per_cm": "85, 475, 555", "partial_volume_Å³": 12.2, "estimated_change_at_a_relaxed_volume_eV": -0.13, "host's_largest_move_Å": "Ta 0.57", "without_the_guest": "the glass relaxes back", "atoms_near": "Ta 1.30 1.61 -0.21; Ta 0.58 -2.01 -0.25; Ta -1.56 0.25 1.42; N -1.52 -1.82 0.11; N -0.92 2.19 0.43; Ta -1.41 1.12 -1.79; N 2.24 0.06 -1.32; N 0.20 -1.19 -2.38; N 0.43 -2.24 1.94; N 0.50 2.16 -2.05; Ta 1.89 -0.35 2.74; Ta 3.32 -0.62 0.28"}, "total_energies_over_the_lowest_site's_on_the_searches'_settings_eV": {"an_even_sample_of_the_places": [["1 N, 4 Ta", 1.95], ["2 N, 5 Ta", 1.78], ["2 N, 3 Ta", 2.23], ["3 Ta", 2.96], ["4 Ta", 2.68], ["4 Ta", 2.96], ["4 Ta", 3.1], ["2 N, 5 Ta", 3.33], ["4 Ta", 3.89], ["1 N, 4 Ta", 3.71]], "one_period_of_the_chain": [{"from": "1 N, 4 Ta", "site_eV": 2.7, "jump_Å": 2.1, "through": "3 Ta", "converged_saddle_eV": 2.71}, {"from": "4 Ta", "site_eV": 2.26, "jump_Å": 1.8, "through": "4 Ta", "rough_path's_top_eV": 2.28}, {"from": "1 N, 5 Ta", "site_eV": 2.06, "jump_Å": 0.9, "saddle": "none on the potential"}, {"from": "4 Ta", "site_eV": 2.04, "jump_Å": 1.7, "through": "1 N, 5 Ta", "top_eV": 2.03}, {"from": "3 Ta", "site_eV": 1.46, "jump_Å": 2.4, "through": "1 N, 1 Ta", "top_eV": 2.71}, {"from": "4 Ta", "site_eV": 0.48, "jump_Å": 1.1, "through": "2 N, 3 Ta", "top_eV": 2.13}, {"from": "2 N, 4 Ta", "site_eV": 1.17, "jump_Å": 1.6, "through": "2 N, 5 Ta", "top_eV": 2.03}, {"from": "2 N, 5 Ta", "site_eV": 1.78, "jump_Å": 2.1, "through": "1 N, 3 Ta", "top_eV": 2.97}, {"from": "1 N, 4 Ta", "site_eV": 2.32, "jump_Å": 0.0, "through": "1 N, 4 Ta", "top_eV": 2.55}, {"from": "1 N, 4 Ta", "site_eV": 1.95, "jump_Å": 2.1, "through": "2 N, 4 Ta", "top_eV": 2.76}, {"from": "1 N, 4 Ta", "site_eV": 0.47, "jump_Å": 0.1, "through": "2 N, 4 Ta", "top_eV": 0.93}, {"from": "2 N, 4 Ta", "site_eV": 0.91, "jump_Å": 2.0, "through": "2 N, 4 Ta", "top_eV": 2.5}, {"from": "2 N, 4 Ta", "site_eV": 1.67, "jump_Å": 1.9, "through": "1 N, 3 Ta", "top_eV": 2.28}, {"from": "2 N, 2 Ta", "site_eV": 1.96, "jump_Å": 0.1, "through": "2 N, 2 Ta", "top_eV": 1.92}, {"from": "2 N, 2 Ta", "site_eV": 1.45, "jump_Å": 2.4, "through": "3 Ta", "top_eV": 2.41}]}}}, "cell 3": {"search": "On the potential, 220 starts, 100 shakes of the lower sites and 470 rough paths gave sites at 115 places over 1 Å apart, and 59 saddles. No saddles were found to join 14 of the paths that were refined, which count by their highest points. Of its 173 minima, 9 weren't used, as the glass there had made a move that, on the potential, also lowers it without the guest. In its further search for the lowest site, 1034 starts had the guest in a host atom's place, and that atom in a hole beside it.", "solution_energy_eV": {"r²SCAN": -3.65, "PBEsol": -3.28, "RPBE": -3.09}, "activation_energy_of_permeation_eV": {"r²SCAN": -1.1, "PBEsol": -0.75, "RPBE": -0.53}, "activation_energy_of_diffusion_eV": {"r²SCAN": 2.55, "PBEsol": 2.53, "RPBE": 2.56}, "r²SCAN": {"lowest_site": {"neighbours_Å": "Ta 2.07, Ta 2.09, Ta 2.51", "charge_e": -0.79, "cell's_moment_μB": {"with_the_guest": 0.0, "glass_alone": 0.0}, "wavenumbers_per_cm": "187, 383, 450", "partial_volume_Å³": 10.4, "estimated_change_at_a_relaxed_volume_eV": -0.1, "host's_largest_move_Å": "Ta 3.06", "without_the_guest": "the glass relaxes to another state, at +0.38 eV on the searches' settings", "atoms_near": "Ta -0.62 -1.91 0.50; Ta -1.66 1.05 0.72; N -0.87 -1.63 -1.59; Ta -1.08 0.52 -2.21; N 1.91 1.48 1.17; N -2.79 0.19 -0.99; N 2.31 -1.20 -1.86; Ta 0.36 2.82 1.81"}, "highest_saddle": {"neighbours_Å": "Ta 2.00, Ta 2.18, N 2.23, Ta 2.39, Ta 2.43", "charge_e": -0.83, "cell's_moment_μB": {"with_the_guest": 0.0, "glass_alone": 0.0}, "wavenumbers_per_cm": "137i, 228, 588", "partial_volume_Å³": 11.2, "estimated_change_at_a_relaxed_volume_eV": -0.12, "host's_largest_move_Å": "Ta 0.59", "without_the_guest": "the glass relaxes back", "atoms_near": "Ta 0.57 0.28 1.89; Ta 1.46 0.05 -1.61; N -0.83 -0.63 -1.97; Ta -1.57 -1.78 -0.23; Ta -1.68 1.16 -1.32; N -1.67 2.17 0.58; Ta 1.96 -2.29 0.35; Ta -2.59 0.39 1.54; N 0.16 -3.15 -0.46"}, "total_energies_over_the_lowest_site's_on_the_searches'_settings_eV": {"an_even_sample_of_the_places": [["4 Ta", 1.18], ["4 Ta", 1.6], ["4 Ta", 1.92], ["4 Ta", 2.27], ["1 N, 5 Ta", 2.48], ["3 Ta", 2.07], ["4 Ta", 2.85], ["4 Ta", 2.8], ["5 Ta", 3.37], ["4 Ta", 3.67]], "one_period_of_the_chain": [{"from": "4 Ta", "site_eV": 1.58, "jump_Å": 2.0, "through": "1 N, 4 Ta", "converged_saddle_eV": 2.6}, {"from": "1 N, 4 Ta", "site_eV": 1.52, "jump_Å": 0.5, "saddle": "none on the potential"}, {"from": "4 Ta", "site_eV": 1.47, "jump_Å": 0.9, "through": "4 Ta", "top_eV": 1.8}, {"from": "4 Ta", "site_eV": 1.96, "jump_Å": 1.6, "through": "3 Ta", "rough_path's_top_eV": 2.15}, {"from": "4 Ta", "site_eV": 1.91, "jump_Å": 0.6, "through": "5 Ta", "top_eV": 2.12}, {"from": "5 Ta", "site_eV": 2.22, "jump_Å": 1.3, "through": "6 Ta", "rough_path's_top_eV": 2.27}, {"from": "5 Ta", "site_eV": 2.3, "jump_Å": 2.3, "through": "4 Ta", "rough_path's_top_eV": 2.68}, {"from": "4 Ta", "site_eV": 2.41, "jump_Å": 2.4, "through": "1 N, 4 Ta", "converged_saddle_eV": 2.27}, {"from": "4 Ta", "site_eV": 2.06, "jump_Å": 2.1, "through": "3 Ta", "top_eV": 2.87}, {"from": "4 Ta", "site_eV": 1.9, "jump_Å": 0.1, "saddle": "none on the potential"}, {"from": "4 Ta", "site_eV": 1.93, "jump_Å": 1.4, "through": "3 Ta", "top_eV": 2.15}, {"from": "3 Ta", "site_eV": 1.21, "jump_Å": 1.7, "through": "2 Ta", "rough_path's_top_eV": 2.61}, {"from": "3 Ta", "site_eV": 1.63, "jump_Å": 2.0, "through": "5 Ta", "top_eV": 2.54}, {"from": "4 Ta", "site_eV": 2.36, "jump_Å": 1.6, "through": "4 Ta", "top_eV": 2.47}, {"from": "5 Ta", "site_eV": 1.42, "jump_Å": 2.2, "through": "2 Ta", "rough_path's_top_eV": 2.44}]}}}}, "doubts": ["Some of these results are doubtful; see the notes after them."], "notes_on_the_results": {"doubts": ["In cell 1, the guest at another site set off a fall of the glass's own, of 0.69 eV in r²SCAN on the searches' settings, so this cell isn't fully settled. Counted from that lower glass, the site was less deep. That glass's own saddles weren't calculated, so the activation energies are unsure by about as much as the fall.", "In cell 1, at the lowest site one of the host's N atoms has moved 1.7 Å, to another place. The search can miss lower sites of that sort, and the way to this one wasn't calculated.", "In cell 2, at the lowest site one of the host's N atoms has moved 2.0 Å, to another place. The search can miss lower sites of that sort, and the way to this one wasn't calculated.", "In cell 3, at the lowest site one of the host's Ta atoms has moved 3.1 Å, to another place. The search can miss lower sites of that sort, and the way to this one wasn't calculated."]}, "run_times": ["r²SCAN relaxation of the glass alone, in VASP, 3 runs (108 atoms): 477 to 573 s each on 16 vCPUs (AMD EPYC).", "a map of the guest's sites and hops on the learned potential PET-MAD-S 1.6, 3 runs (109 atoms): 4,583 to 6,641 s each on 32 vCPUs (AMD EPYC, Intel Xeon).", "r²SCAN single points, relaxations and vibrations at the guest's sites, in VASP, 10 runs (109 atoms): 389 to 2,924 s each on 32 vCPUs (AMD EPYC, Intel Xeon).", "final r²SCAN single point without spin, in VASP, 12 runs (108 to 109 atoms): 808 to 1,342 s each on 32 vCPUs (AMD EPYC, Intel Xeon).", "final r²SCAN single point with spin, in VASP, 3 runs (108 atoms): 1,871 to 2,558 s each on 32 vCPUs (AMD EPYC).", "r²SCAN single points with and without spin, in VASP, 9 runs (108 to 109 atoms): 491 to 1,203 s each on 16 vCPUs (AMD EPYC, Intel Xeon).", "final PBEsol single point without spin, in VASP, 12 runs (108 to 109 atoms): 405 to 541 s each on 32 vCPUs (AMD EPYC, Intel Xeon).", "final RPBE single point without spin, in VASP, 12 runs (108 to 109 atoms): 362 to 755 s each on 32 vCPUs (AMD EPYC, Intel Xeon).", "r²SCAN relaxation of the glass with its guest taken out, in VASP, 16 runs (108 atoms): 409 to 1,075 s each on 16 vCPUs (AMD EPYC, Intel Xeon).", "r²SCAN single points, saddles and vibrations along the guest's chains of hops, in VASP, 3 runs (109 atoms): 6,046 to 12,200 s each on 32 vCPUs (AMD EPYC, Intel Xeon).", "the guest in the host's atoms' places, on the learned potential PET-MAD-S 1.6, 3 runs (109 atoms): 1,257 to 1,900 s each on 32 vCPUs (AMD EPYC, Intel Xeon).", "r²SCAN single points of the guest's gas or crystal, in VASP (2 atoms): 250 s on 16 vCPUs (Intel Xeon).", "PBEsol single points of the guest's gas or crystal, in VASP (2 atoms): 228 s on 16 vCPUs (AMD EPYC).", "RPBE single points of the guest's gas or crystal, in VASP (2 atoms): 241 s on 16 vCPUs (AMD EPYC)."]}